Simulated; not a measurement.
{"formula": "MnV2O4", "space_group": "Fd-3m", "property": "the elastic constants, and the bulk, shear and Young's moduli", "method": {"name": "small strains, starting from the crystal as relaxed in RPBE", "program": "our DFT code", "run_in": "RPBE", "as_run": ["Our DFT code strained the relaxed crystal, in RPBE."], "in_general": "The cell is strained slightly along each independent direction, its atoms are relaxed, and the elastic constants are read from the stresses, in the ground state's own method and magnetic order. The moduli are Hill's means for a dense polycrystal at 0 K. They say how a perfect crystal gives at first, and nothing of when it yields or breaks. Our DFT code, VASP or ABINIT gives the forces and stresses, and our own scripts fit the constants to them. Outside our DFT code they also relax the atoms, and they correct VASP's stress for its cutoff.", "caveats": ["The ground state's runs didn't search the filling of the open d or f shell, so a state of lower energy, perhaps with a gap, may have been missed."]}, "notes": ["Our DFT code strained the relaxed crystal, in RPBE."], "structure": {"origin_choice": 2, "cell": {"a": 8.571}, "sites": [["Mn", "8a", 0.125, 0.125, 0.125], ["V", "16d", 0.5, 0.5, 0.5], ["O", "32e", 0.2618, 0.2618, 0.2618]], "relaxed_in": "RPBE", "starting_structure": "a measured one from the Crystallography Open Database"}, "values": {"bulk_modulus_in_GPa": 156, "shear_modulus_in_GPa": 31, "Young's_modulus_in_GPa": 86}, "notes_on_the_results": {"notes": ["Elastic constants in GPa (atoms relaxed under strains of about 2%): C₁₁ = 181, C₁₂ = 143, C₄₄ = 42.0.", "A polycrystal, by Hill's mean: bulk modulus 156 GPa, shear modulus 30.7 GPa, Young's modulus 86.4 GPa, Poisson's ratio 0.41."]}, "run_times": {"this_calculation": ["Our DFT code, RPBE relaxation in a fixed cell for the elastic constants, 3 runs (14 atoms, 11×11×11 k-mesh, spin-polarised): from 33 s (2 steps) to 3.0 min (5 steps) on 16 vCPUs (Intel Xeon), summing to 6.5 min."]}}